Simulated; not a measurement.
{"formula": "ZrTi2Cu", "space_group": "Immm", "property": "orbital make-up of the electronic states", "method": {"name": "r²SCAN, with Löwdin's projections of the states", "program": "our DFT code", "known_error": "In our tests on 61 crystals, our DFT code and VASP agreed within 0.05 eV on a centre and 1 point on a share nine times in ten, but another choice of orbitals often changes a share by 10 to 60% of itself, and typically moves a centre by 0.1 eV, or by 0.3 for an early metal's d and 0.7 for a metal's p."}, "notes": ["Our DFT code projects the states on free atoms' orbitals, made orthogonal by Löwdin's method, and our own script averages over energy, so counts and shares are approximate.", "A shell's centre is the mean energy of the middle 80% of its filled states, over all its element's atoms, and its marks are the means around their 10% and 90% points. Its count includes its share of the bonds, so a formally empty shell has one too.", "Energies are from the Fermi level, and states are counted down to −12 eV, or −17 for Zr 4d and Ti 3d. A shell may have gaps between its marks, so its centre is a mean and needn't be a level. Weight in a distant band can pull a mark far out, and the centre too.", "Densities of states are of both spins, and are converged to about 5%, except beside narrow peaks and in dips. Those at the Fermi level are averaged over about 0.1 eV, so beside a steep edge they take in its tail.", "The rest of the states lies in shells that aren't named, such as most elements' outer s, or in no orbital, as between the atoms. Most metals' empty p shells aren't projected on, so their neighbours' counts and shares take in part of that weight.", "The remaining notes are on the crystal's structure and ground state.", "r²SCAN can give a metal moments that are too large, or that the real one lacks, and can choose the wrong order."], "structure": {"cell": {"a": 3.206, "b": 4.524, "c": 9.621}, "sites": [["Zr", "2a", 0, 0, 0], ["Ti", "4j", 0.5, 0, 0.2721], ["Cu", "2c", 0.5, 0.5, 0]], "relaxed_in": "r²SCAN", "starting_structure": "a calculated one from the Alexandria database"}, "values": {"filled_shells": {"Zr 4d": {"electrons_per_atom": 3.3, "centre_eV": -1.77, "lower_mark_eV": -4.0, "upper_mark_eV": -0.3}, "Ti 3d": {"electrons_per_atom": 2.9, "centre_eV": -1.2, "lower_mark_eV": -3.1, "upper_mark_eV": -0.3}, "Cu 3d": {"electrons_per_atom": 9.6, "centre_eV": -3.53, "lower_mark_eV": -3.9, "upper_mark_eV": -2.6}}, "states_at_the_fermi_level_per_eV_per_atom": 0.92, "mean_states_per_eV_per_atom_in_ranges_from_the_fermi_level": {"−1.5 to 0 eV": 1.13, "−0.3 to 0 eV": 1.0, "0 to 0.3 eV": 1.0, "0 to 1.5 eV": 1.15}, "shares_at_the_fermi_level_percent": {"Ti 3d": 52, "Zr 4d": 28, "Cu 3d": 5, "the rest": 15}, "states_at_the_fermi_level_per_eV_per_atom_of_its_element": {"Zr 4d": 1.05, "Ti 3d": 0.96, "Cu 3d": 0.17}}, "ground_state": {"method": "r²SCAN", "program": "our DFT code", "energy_above_hull_meV_per_atom": 97, "magnetic_order": "ferromagnetic", "kind_of_order_is_decided_in_this_method": null}, "notes_on_the_results": {"notes": ["Within 1.5 eV of the Fermi level the density of states, per eV and atom and averaged over about 0.1 eV, is highest (1.51) at −0.45 eV. Within 1.5 eV of the Fermi level it is lowest (0.74) at the lower end of that range.", "The remaining notes are on the crystal's structure and ground state.", "Another kind of magnetic order may lie about as low."]}, "run_times": {"this_property": ["Our DFT code, r²SCAN single point with density of states (4 atoms, 12×12×12 k-mesh, 22×22×22 k-mesh for the density of states, spin-polarised): 3.3 min on 4 vCPUs (Intel Xeon)."]}}